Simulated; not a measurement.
{"formula": "Cu2ZnSiS4", "space_group": "Pc", "property": "point defect", "of": {"defect": "Zn vacancy"}, "method": {"name": "HSE06 supercell at one k-point, with the atoms held where r²SCAN left them after a search in PBEsol, and corrected for its size", "program": "VASP 6.6.1, with our DFT code for the band gap and the permittivities, and pydefect 0.10.1 for the correction", "known_error": "This sort of defect wasn't checked systematically, but donors' levels deeper than 0.1 eV were 0.3 eV from measured ones on average, and anion vacancies' 0.5 eV."}, "notes": ["Charges from +2 to −2 were calculated, in a supercell of 64 atoms whose images lie 11.5 Å apart. There, at one mean-value k-point, away from Γ, VASP relaxed 22 defect structures with PBEsol, and then, with r²SCAN, the best at each charge that the defect held. A relaxation stops, often at its first step in the second functional, once it is predicted to gain under 4 meV more in the first or 8 meV in the second, and that gain is counted. One that runs out of steps may have up to 50 meV left. The size correction (after Kumagai and Oba) uses a static permittivity of 8.5 to 9.0 by axis.", "At a charge of 0 or above, the vacancy's holes can bond the anions around it in many ways. So further starting structures brought those anions together, or moved one towards the empty site. The most promising new structures, if any, were also relaxed in r²SCAN, and count where it finds them clearly lower. A still lower one isn't ruled out.", "The remaining notes are on the crystal's structure and ground state.", "r²SCAN puts Cu's and Ag's filled d levels too high, so such a compound's gap is typically 0.6 to 1.1 eV too narrow, and can close."], "caution": "Some of these results are doubtful; see the notes after them.", "structure": {"cell": {"a": 6.112, "b": 6.368, "c": 9.575, "beta": 129.64}, "sites": [["Cu", "2a", 0, 0.1542, 0], ["Cu", "2a", 0.2458, 0.329, 0.7508], ["Zn", "2a", 0.747, 0.3254, 0.2467], ["Si", "2a", 0.5033, 0.1732, 0.499], ["S", "2a", 0.1566, 0.175, 0.5034], ["S", "2a", 0.3762, 0.3297, 0.2586], ["S", "2a", 0.6209, 0.1424, 0.9947], ["S", "2a", 0.8625, 0.3263, 0.7397]], "relaxed_in": "r²SCAN", "starting_structure": "a calculated one from the Materials Project"}, "values": {"host_band_gap_eV": 3.05, "stable_charges": [0, -1, -2], "further_charges_may_be_stable": true, "transition_levels": [{"charges": "0/-1", "above_valence_band_eV": null, "below_conduction_band_eV": null}, {"charges": "-1/-2", "above_valence_band_eV": null, "below_conduction_band_eV": null}]}, "ground_state": {"method": "r²SCAN", "program": "our DFT code", "energy_above_hull_meV_per_atom": 0, "magnetic_order": "none"}, "notes_on_the_results": {"notes": ["VASP then ran HSE06 on three of the defect's structures and on the perfect cell, with the atoms held. Those are the states that were stable in r²SCAN or might become so, and the hybrid hasn't tested any other charge. The valence-band top is the perfect cell's highest level, moved by r²SCAN's step from its k-point to the true top, and the gap of 3.1 eV is HSE06's by our DFT code.", "A carrier is widely spread in the hybrid. In so small a cell its exchange with itself and the size correction then make its level too deep, so that isn't settled. In our tests such acceptors came out 0.15 to 0.35 eV deeper than measured.", "As the Fermi level rises through the gap, the defect's charge goes from 0 to −1, then −2. (0/−1) isn't settled, and came out 0.22 eV above the valence-band top and 2.83 eV below the conduction-band bottom. (−1/−2) isn't settled, and came out 0.71 eV above the valence-band top and 2.34 eV below the conduction-band bottom. No positive state was found to be stable in the gap.", "Counting from the valence-band top, the study from r²SCAN's energies, in the same gap, has (0/−1) not settled; (−1/−2) at 0.49 eV.", "At a charge of −2, its 4 nearest S (at first 2.33 Å away) move about 0.1 Å inwards. At a charge of −1, with one unpaired electron and 44% of the atoms' spin on two S and two Cu, its 4 nearest S (at first 2.33 Å away) move about 0.1 Å inwards. At a charge of 0, its 4 nearest S (at first 2.33 Å away) move about 0.1 Å inwards.", "At a charge of 0 and −1 a carrier has a wide orbital, which in so small a cell gains up to 0.11 eV too much by exchange with itself, so it may be bound that much less.", "The study in r²SCAN has these doubts, which the hybrid hasn't tested. With the Fermi level at the conduction-band bottom, Cu on Zn's site and a distant vacancy of Cu together cost 0.8 eV less, so there this vacancy may turn into such a pair.", "HSE06 often makes so wide a gap too narrow, by a few tenths of an eV or, in the widest, by over 2 eV, so levels may lie further from one edge or both than is given, and one just inside the true gap may be missed."]}, "run_times": {"this_property": ["Our DFT code, r²SCAN single point (16 atoms, 36 k-points): 18 s on 4 vCPUs (Intel Xeon Platinum 8488C).", "Our DFT code, HSE06 single point with band energies (16 atoms, 36 k-points, bands at 3 k-points): 1.7 min on 16 vCPUs (AMD EPYC).", "Our DFT code, r²SCAN single point with band energies (16 atoms, 64 k-points, bands at 4 k-points): 24 s on 4 vCPUs (AMD EPYC).", "Our DFT code, r²SCAN DFPT Γ-point phonons, permittivity and Born charges with their ground state (16 atoms, 54 k-points, further k-points of its own for the field's response): 7.7 min on 4 vCPUs (Intel Xeon Platinum 8259CL).", "pydefect, finite-size charge corrections, 15 runs: 2 to 5 s each on 4 vCPUs, summing to 39 s.", "Its runs, timed or not, include those on the perfect crystal, and the semilocal search for the defect's structures."]}}